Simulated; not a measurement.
{"film": "amorphous InGaZnO₄ of low density (5.24 g/cm³)", "defect": "an oxygen vacancy", "method": "Plane-wave PAW DFT in VASP 6.6.1, with the potentials In_d, Ga_d_GW, Zn, O and H, at 450 eV, in a periodic amorphous cell of about 72 metal atoms, made self-consistent at the one k-point (¼, ¼, ¼). Each run begins with a rough one in PBEsol, which in a charged cell gives a BRMIX warning, as it starts from neutral atoms. Every run is a single point at a structure that r²SCAN relaxed in our DFT code, in a cell that a learned potential had quenched. A defect's structure is a minimum from a search about one site. It needn't be the lowest there, nor its charge the stable one. The cell has one defect for about 100 O, and a uniform background cancels any charge. Its O are matched to the perfect film's by the least movement, which also names any vacant site, and a distance from the defect is from the nearest of that site and its H. r²SCAN and LAK are meta-GGAs, and HSE06 is a screened hybrid. A quadrupole coupling, as NMR sees it, is C_Q = eQV_zz/h, where V_zz is the largest principal value in size of the electric field gradient at the nucleus, with the atoms at rest and no spin. η is that tensor's asymmetry, from 0 to 1, and near 1 the sign of C_Q means little. Q is 2.85783 for ²H, −25.58 for ¹⁷O, 772 for ¹¹⁵In, 107 for ⁷¹Ga and 122 for ⁶⁷Zn, in mb (Pyykkö, Mol. Phys. 116, 1328, 2018), the last good to 8%. The cores are frozen, so their polarisation is left out. The atoms described are any H, any hydroxyl's O, the nearest metal to any H on metal and, where electrons are trapped, the nearby metal or pair of metals whose spheres gain most s electrons in r²SCAN. Beside an H, those must also match the metals that hold the electrons in our DFT code. If that leaves no O or no metal, the most changed one is added, which is that within 4 Å whose 1s level the defect moves most, up or down. In, Ga and Zn count as bonded to O within 2.65, 2.35 and 2.5 Å, and to H within 2.45, 2.2 and 2.25, and H to O within 1.3.", "film's_making": "The film is modelled by 8 cubic, periodic and stoichiometric cells of 168 atoms, with no surface and no hydrogen of their own. A learned potential cooled each from a melt, at 10 K/ps from 1,900 to 700 K, in a swollen box that it then released, which left it less dense, with wider voids. r²SCAN relaxed the cells to zero pressure, though a cube keeps a shear stress of about 1 GPa, and aged them: it put a vacancy (neutral, and +2) or a proton at each O, or a hydride beside each metal atom, relaxed, undid that and relaxed again, and kept any form that was over 0.04 eV lower with no O–O or metal–metal bond. A wider search can still find lower ones. A sputtered or ALD film isn't made so, and its structure may differ.", "known_errors": "Against PySCF's r²SCAN with all electrons in 11 small molecules, the gradients at In, Ga and Zn were on average 10 to 12% too small with the usual potentials, and 2 to 4% with semicore ones, which free the next s and p shells. With either they were about 4% too small at O, and 3% too large at H. In four cells of amorphous InGaZnO₄, semicore potentials raised In's by 10%, Ga's by 9% and Zn's by 4%. No value here is corrected for that. In five defects' cells with the usual potentials, a cutoff of 600 eV or four k-points moved an element's in r²SCAN by under 1% on average. No larger cell was tried, and no second code has repeated a film.", "lab_check": "Against seven measured couplings of Zn, Ga and O in crystalline oxides and hydroxides, r²SCAN's median miss was 20%, which misses our bar of 15%, LAK's 20% and HSE06's 18%. r²SCAN's were 20 to 26% too small at three Ga, 43% at the one Zn, and up to 17% too large at three O. With semicore potentials, which we tried afterwards, its median miss was 18%. We found none at In or H, or in a film.", "series": "Quadrupole couplings: oxygen vacancies in amorphous InGaZnO₄ of low density (5.24 g/cm³)", "cell": {"name": "cell 5, site 109", "atoms_with_no_defect": "In24 Ga24 Zn24 O96", "side_Å": 13.19, "film's_density_g/cm³": 5.24}, "charge": "+2", "metals_about_the_vacant_site_in_the_perfect_film": "Ga2Zn", "atoms_within_4_Å_of_the_defect_or_described_below,_by_their_numbers_in_this_cell,_xyz_in_Å": "the vacant site: 0.00 0.00 0.00; O 147: -1.52 0.84 0.75; Ga 27: -0.96 1.89 -0.75; Zn 67: -0.92 -2.07 -0.27; O 87: 0.86 -2.17 0.56; Ga 33: 2.27 -1.22 -0.19; O 116: 0.29 1.72 -2.16; O 140: 1.82 -0.96 -1.93; Zn 62: -0.62 2.16 2.02; O 101: 2.93 -0.06 1.17; O 132: -0.32 3.16 0.38; Ga 26: -3.17 -0.04 0.73; O 113: -2.75 -1.75 0.18; O 146: -1.18 -2.37 -2.16; Zn 52: 1.80 0.68 -2.87; O 80: 1.11 2.12 2.86; O 93: -2.53 2.38 -1.50; Ga 43: 2.61 1.05 2.68", "about_this_form": ["This form is a minimum in r²SCAN, but not in HSE06. Relaxing it in HSE06 in our DFT code led to another structure, with a move of 0.7 Å and a formation energy about 0.1 eV lower. All values here, HSE06's included, are at r²SCAN's structure.", "The perfect film here is a lower form of the cell, to which the search for this defect led.", "The film doesn't go back once this defect is undone, so its changes include a lasting rearrangement."], "nuclei": [{"nucleus": "¹⁷O of atom 146", "is": "the most changed O within 4 Å", "neighbours_(and_how_many_O_each_metal_has)": "Zn at 1.93 Å (3 O), In at 2.11 Å (5 O), In at 2.14 Å (5 O)", "from_the_defect_Å": 3.42, "in_the_perfect_film": "Zn at 1.98 Å (4 O), In at 2.15 Å (4 O), In at 2.20 Å (5 O), In at 2.42 Å (6 O)", "moved_from_there_Å": 0.45, "in_the_perfect_film_in_r²SCAN": {"C_Q_MHz": 2.93, "η": 0.74}, "C_Q_MHz": {"r²SCAN": 5.09, "LAK": 4.77, "HSE06": 5.35}, "η": {"r²SCAN": 0.28, "LAK": 0.25, "HSE06": 0.28}}, {"nucleus": "⁶⁷Zn of atom 52", "is": "the most changed metal within 4 Å", "neighbours": "O at 1.89, 1.95, 1.97 and 2.03 Å; nearest metal Ga at 2.88 Å", "from_the_defect_Å": 3.46, "in_the_perfect_film": "O at 1.89, 1.92, 1.92 and 2.11 Å; nearest metal Ga at 2.78 Å", "moved_from_there_Å": 0.42, "in_the_perfect_film_in_r²SCAN": {"C_Q_MHz": 28.2, "η": 0.71}, "C_Q_MHz": {"r²SCAN": 20.4, "LAK": 20.8, "HSE06": 20.9}, "η": {"r²SCAN": 0.78, "LAK": 0.76, "HSE06": 0.8}}], "other_atoms_within_4_Å": {"columns": "the atom (and its neighbours), its distance from the defect in Å, C_Q in MHz in the perfect film in r²SCAN, the same here in r²SCAN, LAK and HSE06, and η here in r²SCAN", "rows": ["O 147 (Ga2Zn, was InGaZn) 1.89 4.61 5.34 5.00 5.49 0.49", "Ga 27 (4 O) 2.25 -15.1 19.2 19.1 19.8 0.61", "Zn 67 (3 O, was 4 O) 2.28 28.5 44.4 45.3 45.1 0.23", "O 87 (GaZn2, was InGaZn2) 2.40 2.66 5.57 5.18 5.73 0.45", "Ga 33 (4 O) 2.59 9.2 34.7 34.8 35.7 0.37", "O 116 (Ga2Zn) 2.78 4.66 5.80 5.40 5.99 0.72", "O 140 (Ga2Zn) 2.82 6.05 5.57 5.22 5.75 0.57", "Zn 62 (4 O) 3.02 26.7 17.0 17.2 17.3 0.76", "O 101 (InGa2) 3.16 6.17 6.43 6.03 6.64 0.86", "O 132 (GaZn2, was GaZn3) 3.20 -2.27 4.21 3.79 4.42 0.79", "Ga 26 (4 O) 3.26 -16.4 12.2 12.0 12.8 0.43", "O 113 (InGaZn) 3.27 5.22 4.76 4.45 4.93 0.26", "O 80 (InGaZn) 3.73 5.24 5.43 4.99 5.66 0.47", "O 93 (GaZn2) 3.78 5.47 5.62 5.28 5.78 0.11", "Ga 43 (4 O) 3.88 20.3 19.6 19.5 20.4 0.80"]}, "run_times": ["r²SCAN ground state, with core levels and field gradients, in VASP, 2 runs (167 to 168 atoms): 583 to 619 s each on 16 vCPUs (AMD EPYC).", "LAK ground state, with core levels and field gradients, in VASP (167 atoms): 1,056 s on 16 vCPUs (AMD EPYC).", "HSE06 ground state, with core levels and field gradients, in VASP (167 atoms): 3,677 s on 16 vCPUs (AMD EPYC)."]}